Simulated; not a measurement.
{"step": "Al(CH3)2Cl* → Al(CH3)2* + Cl*", "covered_by": "Rh*, 16 in the cell, or 15.8 a nm²", "face": "RhAl(110)", "about": "Part of a network of reactions for the thermal atomic layer deposition of RhAl on itself. The slab was cut from the crystal at rev-vdW-DF2's lattice (a = 2.990 Å), and is 6.4 Å thick, with its lowest 50% of atoms held and Al and Rh outermost. In rev-vdW-DF2 it had the lowest surface energy of 8 endings of 5 low-index faces that aren't polar, each in its smallest cell, at chemical potentials midway between those of the film's equilibria with its two neighbouring solids. In rev-vdW-DF2's tests of this slab with Cl, CO and an adatom, a finer k-mesh than the energies' moved an energy of adsorption by up to 0.04 eV (2.3%), a wider cell (where the site was the same) by 0.009 eV (0.5%), and more held layers by 0.06 eV (3.7%), where the percentages are of those energies' mean size.", "method": "Plane-wave PAW DFT in our DFT code. rev-vdW-DF2 made the structures and vibrations, from starts that learned potentials proposed, and r²SCAN+rVV10, optB88-vdW and RPBE are single points on those structures. optB88-vdW is close kin to rev-vdW-DF2, so their agreement shows little. RPBE has no dispersion, so it binds large fragments too weakly, to the slab and to each other. A star marks what is adsorbed. Energies are electronic, with no zero-point energy unless they say so. PET-MAD ran with D3 dispersion. The slab is Al32Rh32, with its lowest 32 atoms held, in a cell of 1.01 nm² by 25 Å, with a dipole correction. Its k-mesh is 2×2 shifted for structures and 3×3 for energies, which are extrapolated from a Gaussian smearing of 0.2 eV. Each energy had a search for lower electronic states. rev-vdW-DF2's also tested for a magnet, and the other methods have spin only where it found one. In a bond or a structure the slab's atoms are marked (s) and the layer's (l), and z is from the slab's highest atom under the layer alone. Atoms count as bonded within 1.22 times the sum of their covalent radii plus 0.1 Å, and hollows of different stacking aren't told apart. Wavenumbers are with the slab held still, so by the reduced mass the stretch of a bond to one of its atoms is too low, by up to about half where that atom is much the lighter. The layer is held still too, so the stretch of a heavy atom's bond to one of its light atoms can be several times too low. The layer serves as the surface. Its atoms stay near their places in the lowest arrangement found in which all touch the slab, and none of the slab's moves by over about 1.8 Å. Each energy is taken against that layer alone. Whatever the equation names is added to the whole layer. Whether such a layer would form, or last at a process's temperature, isn't tested here. Each reactant and product is at its lowest found, in a cell of its own with the whole layer.", "the_layer_alone_in_rev-vdW-DF2": {"copies_by_their_bonds": {"Rh to 1 Al and 2 Rh": 6, "Rh to 2 Al and 1 Rh": 6, "Rh to 2 Al and 2 Rh": 4}, "contacts_of_bonding_length_between_copies": {"Rh–Rh": 44}}, "search": "The learned potential PET-MAD began 18 scans and 40 guesses with the bonds half made, and refined the lowest. DFT tried 3 of its lowest paths, and a lower one may exist. Moves between sites are taken to be faster than the step.", "known_errors": ["Against 15 barriers of small molecules on Ru, Rh, Ir and NiAl, derived from measurements (three are those of functionals that match molecular beams, one of them RPBE), the mean absolute error was 0.41 eV (46% of the mean size) in rev-vdW-DF2, 0.50 (55%) in r²SCAN+rVV10, 0.35 (39%) in optB88-vdW and 0.16 (18%) in RPBE. On average rev-vdW-DF2 put the 7 from the gas 0.56 eV (77%) too low, the 5 splittings on the surface 0.29 eV (31%) too low and the 3 recombinations 0.28 eV (22%) too high. In rev-vdW-DF2, 29 differences between them of over 0.2 eV (0.87 on average) were 58% off, and 86% had the right sign. So rev-vdW-DF2 missed our pass mark (0.2 eV and 25%, with differences under 50% off and 85% right in sign). RPBE met it. Trends between faces are barely tested. No measured case had a halogen, a precursor or a large ligand, or was on Mo or a silicide.", "In all 26 whole reactions that were checked against tabulated enthalpies (of metal halides, carbonyls and RuO₄), all four methods put the way from the gaseous precursor to the film too far uphill, by a mean 1.6 to 1.9 eV a molecule (47% to 57% of the mean size). Their spread doesn't show this error, and how it's shared among the steps is unknown.", "That check is of clean faces. Among spectators only two values were checked, water's binding among O on Ru and CO's barrier to burning among O on Rh (with 0.44 of a layer, against the measured 0.5), and the mean absolute error was 0.18 eV (20% of the mean size) in rev-vdW-DF2, 0.33 (37%) in r²SCAN+rVV10, 0.18 (21%) in optB88-vdW and 0.27 (30%) in RPBE. These are too few for a pass.", "A lower arrangement may exist. A fragment that is no step's reactant has seldom had such a start.", "Of 161 random states and tops on covered faces, a search twice as long from another seed found one lower by over 0.1 eV for 29 (18%), by 1.12 eV at most, and only a higher one for 25. It found one for 1 of the 2 that had none.", "In 14 random cases with no spin in the narrower cells, VASP's r²SCAN+rVV10 gave the saddles' heights over their two ends within 0.008 eV of this program's on average (1.0% of their mean size), and 0.04 eV at worst."], "outcome": "The top is a saddle that was converged on DFT's forces, with a negative curvature along its mode. DFT relaxations from its two sides gave the structures before and after it. Those could stop at 0.05 eV/Å, so either may be a shelf and no true minimum.", "top_above_the_reactants_eV": {"covered": {"r²SCAN+rVV10": 0.25, "RPBE": 0.16}, "clean": {"rev-vdW-DF2": 0.09, "r²SCAN+rVV10": 0.03, "optB88-vdW": 0.12, "RPBE": 0.14}}, "top_above_the_free_molecule_eV": {"covered": {"r²SCAN+rVV10": -2.58, "optB88-vdW": -2.16, "RPBE": -0.91, "signs": "agree"}, "clean": {"rev-vdW-DF2": -1.53, "r²SCAN+rVV10": -1.83, "optB88-vdW": -1.45, "RPBE": -0.42}}, "rise_of_the_top_from_the_clean_face_eV": {"r²SCAN+rVV10": -0.75, "optB88-vdW": -0.71, "RPBE": -0.49, "signs": "agree"}, "rates": {"about": "By transition-state theory, at kT/h over the highest in free energy of the top and the two sides, with no tunnelling, diffusion or count of equivalent paths. Where two fragments meet, a constant is per site, and is to be multiplied by both coverages. The adsorbate's atoms vibrate harmonically on a rigid slab, with imaginary modes and those under 50 cm⁻¹ raised to that, which understates the entropy of what is loosely bound. They leave out the layer's own vibrations and the entropy of its arrangements. The products apart have no energy here, so no rise to them is counted.", "°C": [200, 300, 400], "forward": {"rev-vdW-DF2_zero_point_change_to_the_top_eV": 0.0, "rev-vdW-DF2_prefactor_over_the_top_at_300_°C_per_s": "1.6e+12", "log10_rate_constant_per_s": {"rev-vdW-DF2": [9.9, 10.3, 10.6], "r²SCAN+rVV10": [9.5, 10.0, 10.3], "optB88-vdW": [10.0, 10.4, 10.7], "RPBE": [10.6, 10.8, 11.1], "range": [1.1, 0.8, 0.8], "range_without_RPBE": [0.5, 0.4, 0.4]}}, "from_the_gas": {"about": "Of an ideal gas that is trapped at every collision, and then either leaves or takes this step, on 15 sites a nm².", "collisions_per_site_and_s_at_10_Pa": [8400.0, 7600.0, 7000.0], "log10_chance_per_collision": {"rev-vdW-DF2": [0.0, 0.0, 0.0], "r²SCAN+rVV10": [0.0, 0.0, 0.0], "optB88-vdW": [0.0, 0.0, 0.0], "RPBE": [0.0, 0.0, 0.0], "range": [0.0, 0.0, 0.0], "range_without_RPBE": [0.0, 0.0, 0.0]}}}, "in_rev-vdW-DF2": {"apart": {"Al(CH3)2Cl*": "Al to 3 Rh; C to 1 Rh; Cl to 2 Rh", "Al(CH3)2*": "Al to 3 Rh; C to 1 Rh"}, "along_the_path": {"before": {"eV_against_the_top_on_the_structures_mesh": -0.07, "parting_Al1–Cl10_Å": 2.28, "bonded": "Al to 3 Rh; C to 1 Rh; Cl to 1 Rh"}, "top": {"eV_against_the_top_on_the_structures_mesh": 0.0, "parting_Al1–Cl10_Å": 2.61, "bonded": "Al to 3 Rh; C to 1 Rh; Cl to 2 Rh"}, "after": {"eV_against_the_top_on_the_structures_mesh": -0.34, "parting_Al1–Cl10_Å": 3.45, "bonded": "Al to 3 Rh; C to 1 Rh; Cl to 3 Rh"}}, "at_the_top": {"bonds_to_the_slab_Å": {"Al1–Rh(l)": [2.46, 2.47, 2.57], "C2–Rh(l)": [2.12], "Cl10–Rh(l)": [2.38, 2.78]}, "own_bonds_Å": {"Al1–C2": 2.34, "Al1–C6": 1.95, "Al1–Cl10": 2.61}, "bader_charge_e": 0.6, "bader_charges_e": {"Al1": 2.11, "C2": -0.34, "C6": -0.71, "Cl10": -0.54}, "work_function_eV": {"the_layer_alone": 5.35, "with_it": 4.94}, "wavenumbers_cm-1": "81i 51 62 87 104 113 126 152 186 212 242 267 434 618 636 660 669 721 1170 1204 1354 1391 1394 1409 2825 2901 2936 2990 3017 3021", "structure_Å": "Al1 0.00 0.00 3.99; C2 2.13 0.89 4.34; H3 1.88 1.84 4.84; H4 3.23 0.82 4.25; H5 1.90 0.05 5.03; C6 -0.93 0.37 5.67; H7 -1.92 -0.09 5.65; H8 -0.38 -0.03 6.53; H9 -1.06 1.45 5.80; Cl10 0.60 -2.52 4.26; Rh(l) 0.13 -1.59 2.12; Rh(l) 1.56 0.90 2.30; Rh(l) -1.06 0.95 1.85; Rh(l) 1.31 -3.98 2.01"}}, "doubts": ["Some of these results are doubtful; see the notes after them."], "notes_on_the_results": {"doubts": ["In rev-vdW-DF2 3 of 5 starts of Al(CH3)2Cl* didn't stay as they were. The lowest of those became Al(CH3)Cl* + CH3*, 0.20 eV below the given state, which may be short-lived.", "On PET-MAD 33 of 112 starts of Al(CH3)2Cl* broke up, so it may split as it lands. Its state is only the lowest that stayed whole.", "In rev-vdW-DF2 3 of 5 starts of Al(CH3)2* didn't stay as they were. The lowest of those became Al(CH3)* + CH3*, 0.39 eV below the given state, which may be short-lived."]}, "run_times": ["a search for a fragment's layers with the learned potential PET-MAD (88 atoms): 1,387 s on 16 vCPUs (AMD EPYC).", "anneals by molecular dynamics, and relaxations with a learned potential, and not DFT (80 atoms): 131 s on one shared H100.", "relaxations with a learned potential, and not DFT (80 atoms): 2 s on one shared H100.", "rev-vdW-DF2 relaxation of a slab in our DFT code, 5 runs (80 atoms): 70 to 222 s each on 16 vCPUs (AMD EPYC, Intel Xeon).", "rev-vdW-DF2 single point on a slab in our DFT code, with a search for lower electronic states, 4 runs (80 to 90 atoms): 24 to 343 s each on 16 vCPUs (AMD EPYC, Intel Xeon).", "a search for a fragment's poses with the learned potential PET-MAD (90 atoms): 1,042 s on 16 vCPUs (Intel Xeon).", "a search for a step's saddles with the learned potential PET-MAD (90 atoms): 729 s on 16 vCPUs (AMD EPYC).", "rev-vdW-DF2 search for a saddle and its ends in our DFT code, with the learned potential PET-MAD choosing the steps (90 atoms): 1,961 s on 16 vCPUs (Intel Xeon).", "r²SCAN+rVV10 single point on a slab in our DFT code, with a search for lower electronic states, 2 runs (80 to 90 atoms): 120 to 124 s each on 16 vCPUs (AMD EPYC, Intel Xeon).", "optB88-vdW single point on a slab in our DFT code, with a search for lower electronic states, 2 runs (80 to 90 atoms): 48 to 135 s each on 16 vCPUs (Intel Xeon).", "RPBE single point on a slab in our DFT code, with a search for lower electronic states, 2 runs (80 to 90 atoms): 29 to 63 s each on 16 vCPUs (AMD EPYC).", "rev-vdW-DF2 force constants of an adsorbate by finite differences in our DFT code, 2 runs (90 atoms): 538 to 1,580 s each on 16 vCPUs (Intel Xeon)."]}